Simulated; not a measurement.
{"series": "an adatom's exchange into the top layer, as the dopant changes (its sublattice: anion sites; crystal: InP; face: (110); cover: none)", "what_changes": "the dopant", "about": "These values are gathered from the members' own records, and the series may have further members that aren't given here. A pair of members is compared in the methods that have both. The methods disagree on it if two put it in opposite orders, each by more than any stated margin, and it's otherwise too close to tell if one is within that margin. Signs are counted likewise. A percentage is null where the mean size is within the margin. Agreement between methods doesn't show that they're right.", "quantities": [{"quantity": "the barrier from the lowest earlier minimum on the surface to the saddle, in eV"}, {"quantity": "the largest rise on the whole way from the reactants to the products, any desorption included, in eV"}, {"quantity": "the reaction energy, in eV", "methods_and_checks": ["Plane-wave PAW DFT on slabs in the DFT code, with no zero-point terms. A learned potential proposed the structures, r²SCAN+rVV10 converged them, and any other method is a single point on those. This sort of step hasn't been checked against measurements. Where 17 of our saddles' energies from the gas were set against experiments, mostly for small molecules on silicon and metals, r²SCAN+rVV10 was off by 0.38 eV on average (70% of their mean size), and too low in 16. On the same structures the error was 0.30 eV (55%) in rev-vdW-DF2, 0.28 eV (51%) in RPBE. RPBE has no dispersion term, so can put a state that dispersion binds, as it does a large adsorbed molecule, far too high. The methods' agreement is therefore also counted without it."], "members": [{"member": "As", "r²SCAN+rVV10": -0.01, "HSE06-D3(BJ)": -0.02, "rev-vdW-DF2": 0.05, "RPBE": 0.01}, {"member": "Bi", "r²SCAN+rVV10": 0.61, "HSE06-D3(BJ)": 0.56, "rev-vdW-DF2": 0.58, "RPBE": 0.58}, {"member": "N", "note": "Its own record lists a doubt. ", "r²SCAN+rVV10": 0.36, "HSE06-D3(BJ)": 0.45, "rev-vdW-DF2": 0.38, "RPBE": 0.37}, {"member": "Sb", "r²SCAN+rVV10": 0.34, "HSE06-D3(BJ)": 0.32, "rev-vdW-DF2": 0.31, "RPBE": 0.36}, {"member": "Te", "r²SCAN+rVV10": 0.15, "HSE06-D3(BJ)": 0.17, "rev-vdW-DF2": 0.13, "RPBE": 0.16}], "agreement": {"margin": 0.03, "all methods but RPBE": {"on_each_member's_sign": {"agree": 4, "disagree": 0, "too_close_to_tell": 1}, "on_each_pair's_order": {"agree": 9, "disagree": 0, "too_close_to_tell": 1}}, "all methods": {"on_each_member's_sign": {"agree": 4, "disagree": 0, "too_close_to_tell": 1}, "on_each_pair's_order": {"agree": 9, "disagree": 0, "too_close_to_tell": 1}}, "HSE06-D3(BJ) against r²SCAN+rVV10": {"on_each_member's_sign": {"agree": 4, "disagree": 0, "too_close_to_tell": 1}, "on_each_pair's_order": {"agree": 9, "disagree": 0, "too_close_to_tell": 1}, "mean_difference": 0.006, "mean_absolute_difference_as_percent_of_the_mean_size": 12.9, "mean_absolute_difference_in_changes_between_members_as_percent_of_their_mean_size": 22.1}, "rev-vdW-DF2 against r²SCAN+rVV10": {"on_each_member's_sign": {"agree": 4, "disagree": 0, "too_close_to_tell": 1}, "on_each_pair's_order": {"agree": 9, "disagree": 0, "too_close_to_tell": 1}, "mean_difference": 0.0, "mean_absolute_difference_as_percent_of_the_mean_size": 10.9, "mean_absolute_difference_in_changes_between_members_as_percent_of_their_mean_size": 15.9}, "RPBE against r²SCAN+rVV10": {"on_each_member's_sign": {"agree": 4, "disagree": 0, "too_close_to_tell": 1}, "on_each_pair's_order": {"agree": 9, "disagree": 0, "too_close_to_tell": 1}, "mean_difference": 0.006, "mean_absolute_difference_as_percent_of_the_mean_size": 6.1, "mean_absolute_difference_in_changes_between_members_as_percent_of_their_mean_size": 7.6}}}]}